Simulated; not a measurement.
{"formula": "K2Bi2SeS3", "space_group": "P1", "property": "spin–orbit splittings at the band edges", "method": {"name": "r²SCAN with spin–orbit coupling", "program": "dft", "known_error": "In our tests on 11 semiconductors with no atom heavier than tellurium, r²SCAN's split-off energies were typically 5% under the measured ones (in Carrier and Wei, arXiv:cond-mat/0403409), while its gaps are usually too narrow, and its spin splittings have had only one test against measurement (Sakano et al., arXiv:1205.3005)."}, "notes": ["The bands, and so the gap, were made self-consistent with spin–orbit coupling, with no atom moved.", "Coordinates of k are in the reciprocal axes of the conventional cell.", "The remaining notes are on the crystal's structure and ground state.", "Without spin–orbit coupling, the gap in r²SCAN+rVV10 of a compound of Pb, Bi or Po can be far wider than the real one, as it is in PbTe and Bi₂Te₃.", "With spin–orbit coupling a gap in r²SCAN+rVV10 is usually too narrow, so it needn't be nearer the real one than the gap without."], "values": {"r²SCAN_gap_without_the_coupling_eV": 1.59, "r²SCAN_gap_with_the_coupling_eV": 1.25, "valence_top_at": "near k = (−0.49, 0.5, 0.03)", "conduction_bottom_at": "near k = (−0.49, 0.5, 0.03)", "valence_spin_splitting_meV": 10, "valence_spin_splitting_coefficient_α_eV_Å": 0.22, "conduction_spin_splitting_meV": 8, "conduction_spin_splitting_coefficient_α_eV_Å": 0.29}, "structure": {"cell": {"a": 6.197, "b": 6.336, "c": 7.205, "alpha": 112.38, "beta": 111.41, "gamma": 91.6}, "sites": [["K", "1a", 0, 0, 0], ["K", "1a", 0.2658, 0.7408, 0.5107], ["Bi", "1a", 0.5369, 0.452, 0.9985], ["Bi", "1a", 0.7171, 0.2759, 0.4916], ["Se", "1a", 0.9629, 0.4887, 0.9726], ["S", "1a", 0.3214, 0.2494, 0.5295], ["S", "1a", 0.51, 0.0611, 0.0226], ["S", "1a", 0.7448, 0.6676, 0.4662]], "relaxed_in": "r²SCAN+rVV10", "starting_structure": "a calculated one from the Open Quantum Materials Database"}, "ground_state": {"method": "r²SCAN+rVV10", "program": "dft", "energy_above_hull_meV_per_atom": 57, "magnetic_order": "none"}, "notes_on_the_results": {"notes": ["Without the coupling, neither edge is a threefold level that lies clear of the other bands, so no split-off energy is given.", "Spins at the valence edge: the band's two branches lie 10 meV apart. The edge lies 0.029 Å⁻¹ from the zone-boundary point k = (0.5, −0.5, 0), where time reversal makes them meet, and 2.0 meV higher than the band there. Near that point they part by 2αk, with a linear coefficient α of 0.22 eV Å roughly along [1 0 0], 0.09 roughly along [1 3 2], and next to nothing at right angles to both. The spins mix Rashba's pattern with Dresselhaus's. Their component along any one axis makes up at most 84% of their squared length, with each direction of k weighted by its splitting squared. Rashba's pattern makes up 67% of the spins' squared length, with the same weights.", "Spins at the conduction edge: the band's two branches lie 7.5 meV apart. The edge lies 0.038 Å⁻¹ from the zone-boundary point k = (0.5, −0.5, 0), where time reversal makes them meet, and 1.3 meV lower than the band there. Near that point they part by 2αk, with a linear coefficient α of 0.29 eV Å roughly along [3 1 0], 0.09 roughly along [1 −2 1], and next to nothing at right angles to both. The edge's offset is partly in a direction with less splitting, and parts the levels only as 0.013 Å⁻¹ would at the largest α. The spins keep mostly to one axis, roughly along [1 1 3]. Their component along it makes up 100% of their squared length, with each direction of k weighted by its splitting squared. But the spin–orbit field that splits the branches keeps less to one axis than the spins do, since they follow it more fully along some axes than along others. The field's share, which is the largest α² over the sum of α² along α's three principal axes, is 90%, and counts as the overall share. Rashba's pattern makes up 53% of the spins' squared length, with the same weights."]}, "run_times": {"this_property": ["r²SCAN single point (8 atoms, 48 k-points): 19 s on 4 vCPUs (Intel Xeon).", "r²SCAN single point (8 atoms, 180 k-points): 13 s on 16 vCPUs (Intel Xeon).", "r²SCAN single point with band energies (8 atoms, 48 k-points, bands at 197 k-points): 6 s on 16 vCPUs (AMD EPYC).", "r²SCAN single point with band energies, 3 runs (8 atoms, 48 k-points): from 13 s (bands at 15 k-points) to 30 s (bands at 60 k-points) on 4 vCPUs (Intel Xeon), summing to 64 s.", "r²SCAN+SOC single point with band energies (8 atoms, 48 k-points, with a search for the band edges over many further k-points): 50 s on 16 vCPUs (Intel Xeon).", "Together these used 24 vCPU-minutes."]}}